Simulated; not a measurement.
{"formula": "Cu3TaSe3S", "space_group": "R3m", "property": "Seebeck coefficient against doping and temperature", "of": {"carriers": "holes"}, "method": {"name": "Boltzmann equation at a constant relaxation time, on HSE06's bands with spin–orbit coupling, as our own script fitted them to its levels and r²SCAN's", "program": "The DFT code and BoltzTraP2 26.3.1", "known_error": "In our only tests with gaps over 1 eV in r²SCAN, on three oxides and TiCoSb, whose gaps reach 2.2 eV, it fell short of all 14 measured coefficients, typically by a third."}, "notes": ["BoltzTraP2 interpolated the bands from 233 k-points that symmetry leaves distinct, and misses further points near the edges by about 1 meV.", "Each mass is that of one parabolic band with as many holes and the same conductivity or Seebeck coefficient.", "The values without an axis are for grains of all orientations side by side.", "While one sign of carrier conducts, the coefficient depends on how the relaxation time changes with energy, and not on its length. The second set of values has scattering in proportion to the density of states, which in doped crystals missed measurements by more, nearly always falling short, and sometimes had the wrong sign.", "Doping only moves the Fermi level in the static crystal's bands, which is crude at 10²¹ per cm³. Phonon drag and polarons are left out, and whether the crystal can be so doped or so heated isn't calculated.", "The remaining notes are on the crystal's structure and ground state.", "r²SCAN puts Cu's and Ag's filled d levels too high, so such a compound's gap is typically 0.6 to 1.1 eV too narrow, and can close."], "values": {"net_doping_per_cm3": [1e+18, 1e+19, 1e+20, 1e+21], "seebeck_coefficient_microvolt_per_K": {"300 K": [454, 264, 136, 65], "600 K": [617, 422, 247, 112], "900 K": [703, 506, 315, 149]}, "seebeck_coefficient_with_scattering_by_density_of_states_microvolt_per_K": {"300 K": [374, 184, 34, 22], "600 K": [486, 291, 117, 42], "900 K": [570, 373, 188, 63]}, "seebeck_coefficient_by_axis_microvolt_per_K": {"a": {"300 K": [446, 256, 125, 64], "600 K": [605, 410, 238, 111], "900 K": [695, 498, 309, 147]}, "c": {"300 K": [478, 290, 162, 66], "600 K": [644, 448, 266, 115], "900 K": [718, 520, 327, 152]}}, "conductivity_over_relaxation_time_1e18_per_ohm_m_s": {"300 K": [0.041, 0.4, 3.5, 29], "600 K": [0.034, 0.34, 3.2, 27], "900 K": [0.029, 0.28, 2.8, 24]}, "conductivity_over_relaxation_time_by_axis_1e18_per_ohm_m_s": {"a": {"300 K": [0.047, 0.46, 3.7, 28], "600 K": [0.035, 0.35, 3.2, 26], "900 K": [0.028, 0.28, 2.7, 22]}, "c": {"300 K": [0.03, 0.3, 3.2, 32], "600 K": [0.031, 0.31, 3.2, 30], "900 K": [0.029, 0.29, 2.9, 26]}}, "fermi_level_below_the_valence_band_top_eV": {"300 K": [-0.07, 0.0, 0.09, 0.25], "600 K": [-0.21, -0.09, 0.04, 0.23], "900 K": [-0.4, -0.22, -0.03, 0.19]}, "conductivity_mass_in_electron_masses": {"300 K": [0.69, 0.7, 0.8, 0.96], "600 K": [0.83, 0.83, 0.88, 1.0], "900 K": [0.99, 0.99, 1.0, 1.2]}, "seebeck_mass_in_electron_masses": {"300 K": [0.73, 0.76, 1.1, 2.2], "600 K": [1.3, 1.3, 1.5, 2.1], "900 K": [1.7, 1.7, 1.8, 2.0]}, "highest_power_factor_over_relaxation_time_1e10_W_per_m_K2_s": {"300 K": 12, "600 K": 35, "900 K": 52}, "doping_at_that_power_factor_per_cm3": {"300 K": 8e+20, "600 K": 8e+20, "900 K": 9e+20}, "seebeck_coefficient_at_that_power_factor_microvolt_per_K": {"300 K": 73, "600 K": 127, "900 K": 156}, "with_a_coefficient_of_at_least_100_microvolt_per_K": {"highest_power_factor_over_relaxation_time_1e10_W_per_m_K2_s": {"300 K": 11}, "doping_at_that_power_factor_per_cm3": {"300 K": 4e+20}, "seebeck_coefficient_at_that_power_factor_microvolt_per_K": {"300 K": 100}}, "gap_of_these_bands_eV": 2.47}, "structure": {"cell": {"a": 7.89, "c": 9.894}, "sites": [["Cu", "9b", 0.1637, 0.8363, 0], ["Ta", "3a", 0, 0, 0.1703], ["Se", "9b", 0.1689, 0.8311, 0.25], ["S", "3a", 0, 0, 0.9368]], "relaxed_in": "r²SCAN", "starting_structure": "a calculated one from the Materials Project"}, "ground_state": {"method": "r²SCAN", "program": "dft", "energy_above_hull_meV_per_atom": 0, "magnetic_order": "none"}, "notes_on_the_results": {"notes": ["The bands are r²SCAN's, corrected by a fit to HSE06's own levels at 36 k-points. Near the edges the fit misses a point that is left out of it by about 7 meV, on average.", "The bands have a gap of 2.47 eV, against a gap of 1.79 eV in r²SCAN with spin–orbit coupling.", "Within 0.3 eV of their top, the valence bands have maxima at the zone-boundary point k = (0, 0, 1.5) (one valley) and at the zone-boundary point k = (0, 0, 1.5) (one valley, shared by 2 bands, 0.11 eV lower). Here k is in the reciprocal axes of the conventional cell. Valleys with a barrier of under 15 meV between them count as one.", "The highest power factor is sought among the dopings of 10¹⁷ to 10²¹ per cm³ that give the coefficient the carriers' own sign, and leave the Fermi level within 0.5 eV of the gap. At 300 K its coefficient is under 100 μV/K in size, so the carriers' own conduction of heat would leave a poor thermoelectric."]}, "run_times": {"this_property": ["r²SCAN+SOC single point with band energies, 5 runs (8 atoms, 54 k-points): from 12 s (bands at 19 k-points) to 28 s (bands at 72 k-points) on 16 vCPUs (AMD EPYC), summing to 1.8 min.", "r²SCAN+SOC single point with band energies (8 atoms, 54 k-points, bands at 6 k-points): 24 s on 4 vCPUs (AMD EPYC).", "Gaussian-process model of a hybrid's correction to the bands, 3 runs: 2 to 3 s each on 4 vCPUs (AMD EPYC), summing to 7 s.", "HSE06+SOC single point with band energies, 2 runs (8 atoms, 3×3×3 k-mesh, light settings): 2.9 min (bands at 12 k-points) and 4.7 min (bands at 18 k-points) on 16 vCPUs (AMD EPYC).", "BoltzTraP2, band interpolation and Boltzmann transport (8 atoms, 18 bands, 233 irreducible k-points): 10 s on 4 vCPUs (AMD EPYC).", "BoltzTraP2, band interpolation and search for valleys (8 atoms, 18 bands, 233 irreducible k-points): 4 s on 4 vCPUs (AMD EPYC).", "Together these used 2.5 vCPU-hours."]}}